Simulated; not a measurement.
{"material": "A free film of wurtzite (P6₃mc) ZnO with (10-10) faces, 6 layers of cations thick, in a 2×1 cell, at its crystal's own lattice, bare, doped with 1 × (1 Be for Zn) in the cell", "series": ["A free film of wurtzite (P6₃mc) ZnO with (10-10) faces, 6 layers of cations thick, in a 2×1 cell, at its crystal's own lattice, bare, doped with 1 × (a dopant's neutral group) in the cell. What changes is the dopant."], "method": "Plane-wave PAW DFT in VASP 6.6.1, with static nuclei and a 600 eV cutoff, on a neutral periodic film of Zn23BeO24 with 14 Å of vacuum and a dipole correction. It was cut from the crystal's r²SCAN+rVV10 structure (indexed on a cell of 3.231, 3.231 and 5.200 Å at 90.0°, 90.0° and 120.0°), with a face of 6.461 × 5.200 Å at 90.0°. Energies are on a 3×2 k-mesh that is shifted off Γ. Levels are on a 3×4 one with Γ, which can miss a band's edge, and so are HSE06's energies, as differences from r²SCAN+rVV10's. One-shot HSE06 is HSE06's energy and levels on r²SCAN+rVV10's orbitals, without self-consistency. There is no vibrational energy, substrate or electrode. The cell has 24 cation sites, 4 in each layer, so the dopants aren't dilute. At each depth the learned potential PET-MAD, with an electrostatic term of ours, searched their sites and surroundings, from the undoped film's r²SCAN+rVV10 structure. The dopants stay in the named layers of cations, or for an anion beside them, and anything that only balances their charge may lie about a layer further. The middle is only 2 layers under a face's, so it isn't the bulk. It is both central layers, which dopants may share, so the sign of the vacuum's step there can depend on which the search took. r²SCAN+rVV10 relaxed the lowest few, with every atom free and steps from PET-MAD, and the other functionals' values are single points on the lowest that keeps the phase, or failing that the lowest. For the solution energy the undoped film takes up 1 cation of wurtzite BeO and gives off 1 cation of wurtzite ZnO. By our own mark, a doped film keeps its phase if the bonds of the half of its cations that lie furthest from the dopants are, as vectors, within 0.16 Å of the undoped film's on average.", "known_errors": ["r²SCAN+rVV10's segregation energies, against 4 estimated from annealed surfaces (Y in ZrO2 and Al2O3, Ca in MgO and Mg in Al2O3): 143% off on average (our mark is 50%), and 3 are too large in size; 4 of 4 have the right sign. This missed our marks. Their trends across dopants, and the solution energies, are unchecked.", "The crystals' ionisation energies in HSE06, one-shot or self-consistent, against 9 from photoemission on oxides and GaN: 7% off on average (our mark is 10%), and 3 are too large in size; the changes between them are 71% off (mark 50%), and 24 of 27 go the right way. This missed our marks.", "A search with twice the effort, from another seed, found a lower form, by over 0.05 eV a cell, in 3 of 35 of the dopants' depths that keep their phase. The largest gain was 1.05 eV a cell, or 70% of their mean solution energy.", "In PBEsol, Quantum ESPRESSO's energies for each area differ from VASP's by 1.1% on average, in 82 of our bare films.", "On average over the 27 of our bare ZnO films that had both, one-shot HSE06 differs from self-consistent HSE06 by 0.4% in the energy for each area, +0.32 eV (+5.0%) in the ionisation energy and +0.09 eV (+3.4%) in the gap.", "A dopant's own empty level may be further off. One-shot gaps are wider than self-consistent ones by 10% in TiO2, 32% in CeO2, and within 5% of them in our other compounds that had both.", "A doped film often has several nearly tied forms, and which is lowest can change the vacuum's step by 1 eV, or as much as its whole size."], "thickness_at_the_crystal's_density_nm": 1.68, "segregation_energy_eV_per_Be": {"about": "The film's energy with the dopants there, over that with them in its middle.", "in the top layer": {"r²SCAN+rVV10": -0.337, "r²SCAN": -0.357, "PBEsol": -0.235, "LDA": -0.244, "one-shot HSE06": -0.404, "methods_agree_on_the_sign": "yes"}, "in the second layer": {"r²SCAN+rVV10": -0.039, "r²SCAN": -0.046, "PBEsol": -0.039, "LDA": -0.026, "one-shot HSE06": -0.072, "methods_agree_on_the_sign": "too close to tell"}}, "about_the_edges": "Against the vacuum beside each face. The film's own edges are its last filled and first empty levels, wherever in the film they lie.", "the_undoped_film's_own_edges_eV": {"r²SCAN+rVV10": {"top": {"ionisation_energy": 5.91, "electron_affinity": 4.8}, "bottom": {"ionisation_energy": 5.92, "electron_affinity": 4.81}, "gap": 1.11}, "one-shot HSE06": {"top": {"ionisation_energy": 6.99, "electron_affinity": 4.53}, "bottom": {"ionisation_energy": 7.01, "electron_affinity": 4.54}, "gap": 2.46}}, "about_the_sites": "Coordinations are Hoppe's effective ones, with their weighted bond lengths, and charges are Bader's.", "with_the_dopants": {"in the top layer": {"search": "PET-MAD relaxed 176 starts, of which 0 left the phase, and r²SCAN+rVV10 relaxed 2. Of PET-MAD's starts, 2 came from the forms that like dopants or hosts take. The others ended +0.17 eV from this one.", "r²SCAN+rVV10_change_in_the_bonds_far_from_them_A": 0.01, "that_change_in_each_layer_from_the_top_A": [0.24, 0.06, 0.02, 0.01, 0.01, 0.01], "solution_energy_eV_per_Be": {"r²SCAN+rVV10": 0.132, "r²SCAN": 0.116, "PBEsol": 0.221, "LDA": 0.322, "one-shot HSE06": 0.132, "methods_agree_on_the_sign": "yes"}, "change_from_the_undoped_film_in_the_top's_vacuum_over_the_bottom's_eV": {"r²SCAN+rVV10": -0.11, "r²SCAN": -0.11, "PBEsol": -0.1, "LDA": -0.1}, "the_film's_own_edges_eV": {"r²SCAN+rVV10": {"top": {"ionisation_energy": 5.8, "electron_affinity": 4.68}, "bottom": {"ionisation_energy": 5.92, "electron_affinity": 4.8}, "gap": 1.12}, "one-shot HSE06": {"top": {"ionisation_energy": 6.88, "electron_affinity": 4.41}, "bottom": {"ionisation_energy": 7.01, "electron_affinity": 4.53}, "gap": 2.47}}, "r²SCAN+rVV10_sites": [{"what": "Be", "depth_under_the_top_layer_A": -0.12, "coordination": 2.8, "bond_A": 1.576, "bader_charge_e": 1.72}]}, "in the second layer": {"search": "PET-MAD relaxed 176 starts, of which 0 left the phase, and r²SCAN+rVV10 relaxed 2. Of PET-MAD's starts, 2 came from the forms that like dopants or hosts take. The others ended +0.02 eV from this one.", "r²SCAN+rVV10_change_in_the_bonds_far_from_them_A": 0.01, "that_change_in_each_layer_from_the_top_A": [0.12, 0.2, 0.06, 0.03, 0.01, 0.01], "solution_energy_eV_per_Be": {"r²SCAN+rVV10": 0.43, "r²SCAN": 0.427, "PBEsol": 0.417, "LDA": 0.54, "one-shot HSE06": 0.463, "methods_agree_on_the_sign": "yes"}, "change_from_the_undoped_film_in_the_top's_vacuum_over_the_bottom's_eV": {"r²SCAN+rVV10": 0.07, "r²SCAN": 0.07, "PBEsol": 0.06, "LDA": 0.06}, "the_film's_own_edges_eV": {"r²SCAN+rVV10": {"top": {"ionisation_energy": 5.97, "electron_affinity": 4.82}, "bottom": {"ionisation_energy": 5.91, "electron_affinity": 4.76}, "gap": 1.16}, "one-shot HSE06": {"top": {"ionisation_energy": 7.06, "electron_affinity": 4.55}, "bottom": {"ionisation_energy": 7.0, "electron_affinity": 4.49}, "gap": 2.51}}, "r²SCAN+rVV10_sites": [{"what": "Be", "depth_under_the_top_layer_A": 2.16, "coordination": 4.0, "bond_A": 1.692, "bader_charge_e": 1.74}]}, "in the middle": {"search": "PET-MAD relaxed 176 starts, of which 0 left the phase, and r²SCAN+rVV10 relaxed 1. Of PET-MAD's starts, 2 came from the forms that like dopants or hosts take.", "r²SCAN+rVV10_change_in_the_bonds_far_from_them_A": 0.03, "that_change_in_each_layer_from_the_top_A": [0.02, 0.03, 0.06, 0.2, 0.09, 0.05], "solution_energy_eV_per_Be": {"r²SCAN+rVV10": 0.469, "r²SCAN": 0.473, "PBEsol": 0.456, "LDA": 0.567, "one-shot HSE06": 0.535, "methods_agree_on_the_sign": "yes"}, "change_from_the_undoped_film_in_the_top's_vacuum_over_the_bottom's_eV": {"r²SCAN+rVV10": -0.08, "r²SCAN": -0.08, "PBEsol": -0.06, "LDA": -0.06}, "the_film's_own_edges_eV": {"r²SCAN+rVV10": {"top": {"ionisation_energy": 5.89, "electron_affinity": 4.71}, "bottom": {"ionisation_energy": 5.98, "electron_affinity": 4.8}, "gap": 1.18}, "one-shot HSE06": {"top": {"ionisation_energy": 6.97, "electron_affinity": 4.44}, "bottom": {"ionisation_energy": 7.06, "electron_affinity": 4.53}, "gap": 2.53}}, "r²SCAN+rVV10_sites": [{"what": "Be", "depth_under_the_top_layer_A": 8.61, "coordination": 4.0, "bond_A": 1.694, "bader_charge_e": 1.75}]}}, "r²SCAN+rVV10_structure_with_the_dopants_in_the_top_layer": {"cell_A": [[6.461, 0.0, 0.0], [0.0, 5.2, 0.0], [0.0, 0.0, 28.7]], "fractional_positions": {"O": "0.0010 0.8662 0.7569; 0.5009 0.7967 0.7526; 0.7213 0.3714 0.7319; 0.2809 0.3713 0.7319; 0.7506 0.8723 0.6644; 0.2520 0.8723 0.6643; 0.0011 0.3715 0.6345; 0.5012 0.3692 0.6317; 0.0016 0.8691 0.5681; 0.5017 0.8691 0.5672; 0.2496 0.3689 0.5354; 0.7537 0.3689 0.5354; 0.2517 0.8689 0.4705; 0.7525 0.8689 0.4705; 0.5020 0.3701 0.4379; 0.0020 0.3699 0.4374; 0.5024 0.8699 0.3735; 0.0024 0.8698 0.3732; 0.7519 0.3730 0.3398; 0.2528 0.3730 0.3398; 0.2527 0.8743 0.2761; 0.7525 0.8743 0.2761; 0.0026 0.3810 0.2432; 0.5026 0.3811 0.2431", "Zn": "0.0012 0.5106 0.7477; 0.7408 0.9835 0.7329; 0.2610 0.9834 0.7329; 0.7466 0.4961 0.6639; 0.2557 0.4961 0.6638; 0.0013 0.9890 0.6335; 0.5013 0.9884 0.6325; 0.0016 0.4897 0.5685; 0.5017 0.4902 0.5666; 0.2506 0.9887 0.5355; 0.7527 0.9887 0.5355; 0.2512 0.4889 0.4702; 0.7529 0.4889 0.4701; 0.5021 0.9905 0.4386; 0.0021 0.9905 0.4383; 0.5024 0.4889 0.3722; 0.0024 0.4889 0.3718; 0.2527 0.9960 0.3427; 0.7521 0.9960 0.3427; 0.7524 0.4960 0.2718; 0.2528 0.4960 0.2718; 0.0026 0.0321 0.2547; 0.5026 0.0324 0.2546", "Be": "0.5011 0.5119 0.7436"}}, "run_times": ["a crystal's r²SCAN+rVV10 relaxation in VASP, with steps from PET-MAD, 2 runs (4 atoms): 188 to 283 s each on 8 vCPUs (AMD EPYC).", "a search of the faces with the learned potential PET-MAD, 4 runs (24 to 48 atoms): 106 to 250 s each on 16 vCPUs (AMD EPYC, Intel Xeon).", "a film's r²SCAN+rVV10 relaxation in VASP, with steps from PET-MAD, 8 runs (24 to 48 atoms): 346 to 2,014 s each on 16 vCPUs (AMD EPYC, Intel Xeon).", "a film's r²SCAN+rVV10 relaxation in VASP, with steps from PET-MAD (48 atoms): 555 s on 32 vCPUs (Intel Xeon).", "a search of the dopants' sites with the learned potential PET-MAD, 6 runs (48 atoms): 54 to 88 s each on 32 vCPUs (AMD EPYC, Intel Xeon).", "a search of the dopants' sites with the learned potential PET-MAD, 3 runs (48 atoms): 41 to 54 s each on 8 vCPUs (AMD EPYC, Intel Xeon).", "a film's single points in VASP, in r²SCAN+rVV10, r²SCAN, PBEsol and the LDA, with Bader's charges by critic2, 4 runs (48 atoms): 966 to 1,928 s each on 32 vCPUs (AMD EPYC, Intel Xeon).", "a film's one-shot HSE06 single point in VASP, after one in r²SCAN+rVV10, 4 runs (48 atoms): 1,749 to 2,431 s each on 16 vCPUs (AMD EPYC, Intel Xeon).", "a crystal's single points in VASP, in r²SCAN+rVV10, r²SCAN, PBEsol and the LDA, with Bader's charges by critic2, 3 runs (4 to 8 atoms): 258 to 281 s each on 8 vCPUs (AMD EPYC, Intel Xeon).", "a crystal's one-shot HSE06 single point in VASP, after one in r²SCAN+rVV10, 2 runs (4 to 8 atoms): 81 to 327 s each on 16 vCPUs (AMD EPYC).", "a crystal's one-shot HSE06 single point in VASP, after one in r²SCAN+rVV10 (4 atoms): 370 s on 8 vCPUs (AMD EPYC)."]}